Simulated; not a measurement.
{"formula": "Sr4Bi6Se13", "space_group": "P2_1/m", "property": "refractive index and optical absorption", "method": {"name": "r²SCAN+rVV10 by independent particles, moved to HSE06's gap, without excitons, local fields, phonons or spin–orbit coupling", "program": "dft", "known_error": "In our test on PbTe, whose gap spin–orbit coupling nearly closes, this method falsely made it a solar cell of 28% efficiency."}, "notes": ["If p, d or f levels of Bi form a band edge, spin–orbit coupling mixes them, which can shrink the spread between polarisations.", "The onsets share the error of HSE06's gap. In our tests on 56 compounds of Tl, Pb or Bi, HSE06 without spin–orbit coupling missed the measured gap by 0.5 eV on average, and was usually too wide.", "Coordinates of k are in the reciprocal axes of the conventional cell.", "The remaining notes are on the crystal's structure and ground state.", "The ground state's band edges weren't searched for again with spin–orbit coupling, so its gap with that may be too wide. The ground state's two gaps alone don't show whether spin–orbit coupling has inverted the bands.", "Without spin–orbit coupling, the gap in r²SCAN+rVV10 of a compound of Pb, Bi or Po can be far wider than the real one, as it is in PbTe and Bi₂Te₃.", "With spin–orbit coupling a gap in r²SCAN+rVV10 is usually too narrow, unless the bands are inverted, so it needn't be nearer the real one than the gap without."], "caution": "Some of these results are doubtful; see the notes after them.", "structure": {"cell": {"a": 17.046, "b": 4.228, "c": 18.516, "beta": 90.63}, "sites": [["Sr", "2e", 0.0109, 0.25, 0.2538], ["Sr", "2e", 0.2702, 0.25, 0.3197], ["Sr", "2e", 0.4846, 0.25, 0.1592], ["Sr", "2e", 0.7426, 0.25, 0.2299], ["Bi", "2e", 0.0836, 0.25, 0.9224], ["Bi", "2e", 0.1066, 0.25, 0.5182], ["Bi", "2e", 0.3296, 0.25, 0.978], ["Bi", "2e", 0.5093, 0.25, 0.619], ["Bi", "2e", 0.6873, 0.25, 0.4554], ["Bi", "2e", 0.8264, 0.25, 0.8806], ["Se", "2e", 0.04, 0.25, 0.0901], ["Se", "2e", 0.1169, 0.25, 0.778], ["Se", "2e", 0.2347, 0.25, 0.6266], ["Se", "2e", 0.2809, 0.25, 0.1392], ["Se", "2e", 0.3768, 0.25, 0.8356], ["Se", "2e", 0.3941, 0.25, 0.461], ["Se", "2e", 0.5698, 0.25, 0.9832], ["Se", "2e", 0.5797, 0.25, 0.3216], ["Se", "2e", 0.6059, 0.25, 0.7363], ["Se", "2e", 0.8005, 0.25, 0.0563], ["Se", "2e", 0.8046, 0.25, 0.5622], ["Se", "2e", 0.858, 0.25, 0.7368], ["Se", "2e", 0.9776, 0.25, 0.4123]], "relaxed_in": "r²SCAN+rVV10", "starting_structure": "a measured one from the Crystallography Open Database"}, "values": {"refractive_index_at_long_wavelengths": 3.48, "electronic_permittivity": 12.1, "refractive_index_at_589_nm": 4.56, "refractive_index_at_589_nm_by_polarisation": {"along c": 3.83, "perpendicular to the bc plane": 4.6, "along b": 5.18}, "birefringence_at_long_wavelengths": 0.484, "birefringence_at_589_nm": 1.353, "abbe_number": null, "onset_of_direct_absorption_at_1_per_μm_eV": 0.92, "onset_above_band_gap_eV": 0.04, "onset_of_direct_absorption_at_10_per_μm_eV": 1.95, "direct_absorption_at_589_nm_per_μm": 14, "efficiency_of_an_ideal_solar_cell_0.5_μm_thick_by_direct_absorption_percent": 25.5}, "ground_state": {"method": "r²SCAN+rVV10", "program": "dft", "energy_above_hull_meV_per_atom": 0, "magnetic_order": "none"}, "notes_on_the_results": {"notes": ["Spin–orbit coupling takes much of HSE06's gap, so this spectrum, which lacks it, may be far from the real one.", "Every transition is moved up by 0.21 eV, which makes the least direct gap 0.89 eV, as in HSE06. That is also its band gap.", "The transition across r²SCAN+rVV10's least direct gap, at the zone-boundary point k = (0.5, 0, −0.5), is allowed: its Kane energy 2|p|²/m is 1.56 eV, as a mean over polarisations.", "Some polarisation reaches 1 per μm at 0.89 eV, and at 1.49 eV all of them do, a spread of 0.60 eV. The first polarisation lies nearly perpendicular to the bc plane and the last at 8° from c, 84° apart.", "Up to 8 eV, the mean ε₂, smoothed by 0.1 eV, has a peak of 19 at 3.2 eV.", "Light of 589 nm lies above the direct gap, so the index there is the real part of a complex one, which we haven't tested and which can change fast with the wavelength. The mean index rises by 0.1149 from 656 to 486 nm, for an Abbe number of 31.1, which doesn't count, since the crystal absorbs at or near those wavelengths.", "Sunlight (AM1.5G) offers 52.1 mA/cm² above the band gap of 0.89 eV, of which a film 500 nm thick on a mirror, with no reflection at its front, absorbs 46.4. With only the radiative loss of a perfect absorber with that gap, a film's efficiency would be 25.5%.", "Spin–orbit coupling, which is left out, narrows the least direct gap by 0.42 eV, and may move the onsets by as much. A solar cell's efficiency could be far from this one.", "Spin–orbit coupling may invert these bands, which would make this spectrum's edge false."]}, "run_times": {"this_property": ["HSE06 single point with band energies (46 atoms, 4 k-points, bands at 3 k-points): 49 s on 32 vCPUs (AMD EPYC).", "r²SCAN+rVV10 single point with independent-particle optics (46 atoms, 28 k-points, 14-point k-mesh for the optics, 612 bands, k·p interpolation between the k-points): 3.4 min on 16 vCPUs (AMD EPYC).", "r²SCAN+rVV10 single point with independent-particle optics (46 atoms, 28 k-points, 1 k-point for the optics, 111 empty bands): 2.0 min on 16 vCPUs (AMD EPYC).", "Together these used 1.9 vCPU-hours."]}}